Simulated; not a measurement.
{"title": "In dissolved in TaC", "series": ["Guests in TaC, between the sites", "Guests in TaC, on the C site", "Guests in TaC, on the Ta site", "In in conducting carbides, between the sites", "In in conducting carbides, on a metal's site", "In in conducting carbides, on a non-metal's site"], "method": "Plane-wave PAW DFT in our DFT code, in a neutral periodic cell of the ideal crystal, of fixed size, at 0 K, with no zero-point energy or spin–orbit coupling. The learned potential PET-OMat-S 1.0 proposed starting structures, and gives none of the values. r²SCAN relaxed them with quicker settings: a 2×2×2 k-mesh, a smearing of 0.2 eV, coarser grids, larger cores for a host's late metals, and plane waves that fade out around 390 eV. r²SCAN's energies are single points at those structures, on a 5×5×5 mesh (interpolated from a coarser one) with that cutoff at 390 eV and a search for lower electronic and magnetic states, and are extrapolated from a smearing of 0.1 eV to none. PBEsol, RPBE and optB86b-vdW gave single points on the coarse mesh, with spin only where r²SCAN has moments and with those structures stretched to each one's own lattice, and take r²SCAN's correction for the mesh. Tantalum has 13 valence electrons.", "definitions": "A solution energy is that of putting one guest atom in the crystal, and is positive where that costs energy. The guest comes from body-centred tetragonal In. A removed host atom goes to a reservoir at either of two limits. Each is where the host meets that pure element (body-centred cubic Ta; diamond) or, if that comes first, where the other element's vacancies cost nothing. Each method has its own limits, which are named as in r²SCAN. These are outer bounds, which ignore antisites, the host's other compounds and any that the guest would form. A relaxation volume is by how much the defect would swell a free crystal, from the cell's pressure. The strain energy is roughly what that swelling would take off the solution energy, and hasn't been taken off. A route's highest saddle includes the making of any vacancy, and so is its activation energy in equilibrium, along its easiest direction. Routes and sites that aren't listed aren't compared, and may be lower.", "known_errors": "These solution energies haven't been checked against measurements. Interstitials' barriers in compounds haven't been checked against measurements. In compounds, activation energies were on average 51% off the measured ones, and 9 of 10 were too high. That misses our mark for the values. In tests, a final mesh 1.6 times as dense moved 9 solution energies by 0.03 eV on average (0.9% of their size, and 0.06 eV at most). Cells of twice the size moved 15 solution energies by 0.05 eV on average (1.4% of their size, and 0.19 eV at most). VASP in our DFT code's place moved 9 solution energies by 0.01 eV on average (0.3% of their size, and 0.03 eV at most).", "host": {"name": "TaC", "structure": "rock salt", "space_group": "Fm-3m (225)", "r²SCAN lattice constants, Å": [4.462, 4.462, 4.462], "r²SCAN bulk modulus, GPa": 336, "supercell": "128 sites, at least 12.62 Å from their images", "formation energy, eV per atom": {"r²SCAN": -0.74, "PBEsol": -0.68, "RPBE": -0.65, "optB86b-vdW": -0.7}, "r²SCAN mean Bader charges, e": {"Ta": 2.01, "C": -2.01}, "r²SCAN chemical potentials, in eV from the pure elements'": {"Ta-rich (where C vacancies cost nothing)": {"Ta": -0.85, "C": -0.63}, "C-rich": {"Ta": -1.48, "C": 0.0}}}, "sites": {"on the Ta site": {"solution energy, eV": {"against pure Ta": {"r²SCAN": 4.98, "PBEsol": 5.29, "RPBE": 5.19, "optB86b-vdW": 5.24}, "Ta-rich (where C vacancies cost nothing)": {"r²SCAN": 4.14, "PBEsol": 4.35, "RPBE": 4.3, "optB86b-vdW": 4.44}, "C-rich": {"r²SCAN": 3.51, "PBEsol": 3.92, "RPBE": 3.88, "optB86b-vdW": 3.84}}, "agreement": "r²SCAN, PBEsol, RPBE and optB86b-vdW put its value against pure Ta from 4.98 to 5.29 eV, a spread of 6% of r²SCAN's value.", "in r²SCAN": {"guest's nearest atoms' distances, Å": {"C": [2.3, 2.3, 2.3, 2.3, 2.3, 2.3]}, "guest's Bader charge, e": 1.52, "guest's Bader volume, Å³": 11.1, "guest's moment, μB": 0.0, "relaxation volume, Å³": 4.3, "those distances in the perfect crystal, Å": {"C": [2.23, 2.23, 2.23, 2.23, 2.23, 2.23]}, "guest's distance from the site, Å": 0.0, "largest move of a host atom, Å": 0.07, "strain energy of the fixed cell, eV": 0.01, "atoms around the guest (x y z from it, Å)": "C 0.00 -2.30 0.00; C 0.00 0.00 2.30; C 0.00 0.00 -2.30; C -2.30 0.00 0.00; C 0.00 2.30 0.00; C 2.30 0.00 0.00; Ta 0.00 2.25 2.24; Ta 0.00 -2.24 -2.25; Ta 2.25 0.00 2.25; Ta -2.25 -2.25 0.00; Ta -2.25 0.00 -2.25; Ta 2.25 2.25 0.00; Ta 0.00 2.25 -2.25; Ta 2.25 0.00 -2.25; Ta -2.25 0.00 2.25; Ta 0.00 -2.25 2.25; Ta 2.25 -2.25 0.00; Ta -2.25 2.25 0.00"}}, "on the C site": {"solution energy, eV": {"against pure C": {"r²SCAN": 8.62, "PBEsol": 8.14, "RPBE": 8.41, "optB86b-vdW": 8.22}, "Ta-rich (where C vacancies cost nothing)": {"r²SCAN": 7.99, "PBEsol": 7.71, "RPBE": 7.99, "optB86b-vdW": 7.63}, "C-rich": {"r²SCAN": 8.62, "PBEsol": 8.14, "RPBE": 8.41, "optB86b-vdW": 8.22}}, "agreement": "r²SCAN, PBEsol, RPBE and optB86b-vdW put its value against pure C from 8.14 to 8.62 eV, a spread of 6% of r²SCAN's value.", "in r²SCAN": {"guest's nearest atoms' distances, Å": {"Ta": [2.51, 2.51, 2.51, 2.51, 2.51, 2.51], "C": [3.16, 3.16, 3.16, 3.16, 3.16, 3.16, 3.17, 3.17, 3.17, 3.17, 3.17, 3.17]}, "guest's Bader charge, e": -0.58, "guest's Bader volume, Å³": 16.9, "guest's moment, μB": 0.0, "relaxation volume, Å³": 18.1, "those distances in the perfect crystal, Å": {"Ta": [2.23, 2.23, 2.23, 2.23, 2.23, 2.23]}, "guest's distance from the site, Å": 0.0, "largest move of a host atom, Å": 0.28, "strain energy of the fixed cell, eV": 0.24, "atoms around the guest (x y z from it, Å)": "Ta -2.51 0.01 0.01; Ta 0.00 2.51 -0.01; Ta 0.01 0.01 -2.51; Ta 0.00 -0.01 2.51; Ta 0.01 -2.51 0.01; Ta 2.51 -0.01 0.00; C -2.24 0.00 -2.24; C -2.24 -2.24 0.00; C 0.00 -2.24 -2.24; C 0.00 2.24 2.24; C 2.24 2.24 0.00; C 2.24 0.00 2.24; C 0.00 2.24 -2.24; C -2.24 2.24 0.00; C -2.24 0.00 2.24; C 2.24 0.00 -2.24; C 2.24 -2.24 0.00; C 0.00 -2.24 2.24"}}, "added, as an interstitial": {"solution energy, eV": {"r²SCAN": 12.91, "PBEsol": 12.59, "RPBE": 12.58, "optB86b-vdW": 12.56}, "agreement": "r²SCAN, PBEsol, RPBE and optB86b-vdW put it from 12.56 to 12.91 eV, a spread of 3% of r²SCAN's value.", "in r²SCAN": {"form": "The guest is on a site of C, 0.06 Å from its centre. An atom of C (2.1 Å from the guest) lies off the sites, 1.37 Å from an atom of C.", "guest's nearest atoms' distances, Å": {"C": [2.08], "Ta": [2.53, 2.53, 2.54, 2.56, 2.56, 2.56]}, "guest's Bader charge, e": -0.26, "guest's Bader volume, Å³": 15.7, "guest's moment, μB": 0.0, "relaxation volume, Å³": 28.1, "atoms around the guest (x y z from it, Å)": "C 1.43 -1.45 -0.41; Ta -0.06 2.53 0.02; Ta -2.53 0.06 0.03; Ta -0.05 0.05 2.54; Ta -0.09 0.09 -2.55; Ta 2.55 0.26 0.03; Ta -0.28 -2.55 0.06; C 2.21 0.03 2.23; C -0.04 -2.21 2.24; C -0.10 -2.21 -2.28; C 2.22 0.11 -2.29; C -2.28 0.04 -2.23; C -0.03 2.29 -2.23; C -0.03 2.27 2.26; C -2.27 2.27 0.01; C -2.28 0.03 2.26; C 2.22 2.33 0.02; C -2.34 -2.22 0.02; C 2.33 -2.32 0.14", "strain energy of the fixed cell, eV": 0.58}}}, "compared": {"Ta-rich (where C vacancies cost nothing)": {"lowest of these sites": {"r²SCAN": "Ta site", "PBEsol": "Ta site", "RPBE": "Ta site", "optB86b-vdW": "Ta site"}, "each route's highest saddle over the guest on its lowest site, eV": {"as an interstitial": {"r²SCAN": 12.0, "PBEsol": 11.87, "RPBE": 11.65, "optB86b-vdW": 11.6}, "by C vacancies": {"r²SCAN": 6.74, "PBEsol": 6.32, "RPBE": 6.38, "optB86b-vdW": 6.11}}, "lowest of these routes": {"r²SCAN": "by C vacancies", "PBEsol": "by C vacancies", "RPBE": "by C vacancies", "optB86b-vdW": "by C vacancies"}}, "C-rich": {"lowest of these sites": {"r²SCAN": "Ta site", "PBEsol": "Ta site", "RPBE": "Ta site", "optB86b-vdW": "Ta site"}, "each route's highest saddle over the guest on its lowest site, eV": {"as an interstitial": {"r²SCAN": 12.63, "PBEsol": 12.3, "RPBE": 12.06, "optB86b-vdW": 12.19}, "by C vacancies": {"r²SCAN": 8.63, "PBEsol": 7.61, "RPBE": 7.63, "optB86b-vdW": 7.9}}, "lowest of these routes": {"r²SCAN": "by C vacancies", "PBEsol": "by C vacancies", "RPBE": "by C vacancies", "optB86b-vdW": "by C vacancies"}}}, "run_times": ["r²SCAN relaxation of the perfect supercell, in our DFT code (128 atoms): 65 s on 16 vCPUs (AMD EPYC).", "r²SCAN single points at the full cutoff, on the fine mesh with a search for lower electronic states, and on the coarse mesh, in our DFT code, 6 runs (128 to 129 atoms): 639 to 2,025 s each on 16 vCPUs (AMD EPYC, Intel Xeon).", "single points in PBEsol, RPBE, optB86b-vdW, in our DFT code, 4 runs (128 to 129 atoms): 100 to 383 s each on 8 vCPUs (AMD EPYC, Intel Xeon).", "relaxations of a reference crystal or molecule in each functional, in our DFT code, 8 runs (1 to 8 atoms): 4 to 25 s each on 8 vCPUs (AMD EPYC).", "a search for single sites' forms with the learned potential PET-OMat-S 1.0, which only proposes structures, 2 runs (128 atoms): 56 to 71 s each on 4 vCPUs (Intel Xeon).", "r²SCAN relaxations of one site, in our DFT code, 2 runs (128 atoms): 77 to 140 s each on 8 vCPUs (AMD EPYC).", "a search for forms and paths with the learned potential PET-OMat-S 1.0, which only proposes structures (129 atoms): 900 s on 8 vCPUs (Intel Xeon).", "a stretch of the search for the lowest path, which is many r²SCAN relaxations and elastic bands, in our DFT code, 2 runs (129 atoms): 2,618 to 3,353 s each on 16 vCPUs (Intel Xeon)."]}